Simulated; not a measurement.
{"formula": "KCaF3", "space_group": "Pm-3m", "property": "relaxed structure and formation energy", "method": {"name": "r²SCAN", "program": "dft", "known_error": "On oxides and halides in our tests, it missed measured formation enthalpies by 0.07 eV per atom and volumes by 1% on average. Its competing phases and elements may have used any of our builds. Put on one zero, their energies agreed within 0.13 meV per atom in nine of ten, but about one magnetic run in fifty ended in another state."}, "notes": ["A learned potential took the relaxation's first steps, and DFT finished it. No distortion of lower symmetry was looked for, except any that an order of spins or orbitals brings, so the crystal may be unstable against one.", "The hull is built from a list of measured and predicted phases of these elements, in the same method. Most of those were relaxed by a learned potential and then loosely by DFT, which in a few left the potential's cell as it was.", "The formation energy is relative to bcc K, fcc Ca and F₂ molecules.", "A real form can lie above another if it is made at high pressure or temperature. DFT can also misrank two forms, as r²SCAN puts rutile above anatase, and hcp Co above bcc.", "The gap of a halide in r²SCAN is typically 25 to 35% too narrow, by our tests."], "structure": {"cell": {"a": 4.416}, "sites": [["K", "1a", 0, 0, 0], ["Ca", "1b", 0.5, 0.5, 0.5], ["F", "3c", 0, 0.5, 0.5]], "relaxed_in": "r²SCAN", "before_relaxation": {"source": "a calculated one from the Materials Project", "space_group": "Pm-3m", "cell": {"a": 4.482}, "sites": [["K", "1a", 0, 0, 0], ["Ca", "1b", 0.5, 0.5, 0.5], ["F", "3c", 0, 0.5, 0.5]]}}, "values": {"formation_energy_eV_per_atom": -3.688, "energy_above_hull_meV_per_atom": 30, "cohesive_energy_eV_per_atom": 4.8, "band_gap_eV": 7.14, "gap_is_direct": false, "least_direct_gap_eV": 7.28, "density_g_per_cm3": 2.62, "volume_Å3_per_atom": 17.23, "magnetic_order": "none", "dimensions_of_bonding": 3, "is_polar": false, "nearest_neighbours_Å": {"Ca–F": 2.21, "K–F": 3.12}, "neighbours": {"K": "12 F at 3.12 Å [KF₁₂ cuboctahedron]", "Ca": "6 F at 2.21 Å [CaF₆ octahedron]", "F": "2 Ca at 2.21 Å (180° apart) and 4 K at 3.12 Å"}, "shortest_distances_of_other_pairs_Å": {"K–Ca": 3.82}, "lowest_mixture_of_other_formulas": [{"formula": "CaF2", "space_group": "Fm-3m", "share_of_atoms": 0.6, "formation_energy_eV_per_atom": -4.245, "structure_is_from": "the Materials Project"}, {"formula": "KF", "space_group": "Fm-3m", "share_of_atoms": 0.4, "formation_energy_eV_per_atom": -2.929, "structure_is_from": "the Materials Project"}], "energy_above_that_mixture_meV_per_atom": 30}, "measured": ["Measured on KCaF3 (Pnma): band gap 10.86 eV.", "Measured on KCaF3 (Pnma): density 2.67 g/cm³ (single crystal, laser host, lightly Yb-doped)."], "notes_on_the_results": {"notes": ["Through its 6 F, Ca shares corners with 6 Ca (Ca–F–Ca 180°). That count leaves out K.", "Another structure of this formula, one from the Materials Project in space group Pnma, lies 29 meV per atom below the crystal. That structure has a formation energy of −3.717 eV per atom and 16.5 Å³ per atom, and is listed with 20 atoms in its primitive cell. On its own mesh of k-points, that structure's gap is 7.7 eV in r²SCAN.", "The relaxed crystal is itself among the listed phases, one from the Materials Project, and the Materials Project or the COD lists a sample in its space group.", "No moments survive from a start with parallel spins.", "The band gap is indirect, from R to Γ. The least direct gap lies at Γ."]}, "run_times": {"relaxation_and_ground_state": ["r²SCAN single point, 2 runs (5 atoms): 4 s (500 k-points) and 5 s (5×5×5 k-mesh, spin-polarised) on 4 vCPUs (AMD EPYC).", "r²SCAN relaxation (5 atoms, 5×5×5 k-mesh, 4 steps): 7 s on 4 vCPUs (AMD EPYC).", "r²SCAN single point with band energies, 2 runs (5 atoms, 5×5×5 k-mesh): 3 s (bands at 4 k-points) and 5 s (bands at 49 k-points) on 4 vCPUs (AMD EPYC).", "Together these used 96 vCPU-seconds."]}}